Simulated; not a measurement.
{"formula": "Ca0.375Sr0.625SnO3", "space_group": "Pnma", "property": "random alloy", "of": {"alloy": "Ca1-xSrxSnO3", "x": 0.625}, "method": {"name": "r²SCAN on a special quasirandom cell of 120 atoms, at 0 K and without the entropy of mixing; the gap is HSE06's without spin–orbit coupling, self-consistent on one k-point, plus what a dense mesh adds in the end members, and with degenerate band edges averaged", "program": "The DFT code, and icet 4.0 for the arrangement", "known_error": "In our tests on 31 oxides and halides of Zn, Cd, Ga, In, Ge, Sn or Sb, HSE06's gap was nearly always narrower than the measured one, by 0.55 eV on average; in 15 alloys, mostly of tetrahedral semiconductors, its bowing was 0.2 eV off on average."}, "notes": ["The formation energy is relative to fcc Sr (ferromagnetic in r²SCAN, unlike the real metal; the moments lower that metal by about 8 meV per Sr atom), fcc Ca, grey Sn and O₂ molecules.", "Coordinates of k are in the reciprocal axes of the conventional cell."], "values": {"band_gap_eV": 3.75, "band_gap_with_spin_orbit_eV": 3.75, "gap_type": "indirect", "valence_top_at": "zone-boundary point k = (0.5, 0, 0.5)", "conduction_bottom_at": "Γ", "least_direct_gap_eV": 3.93, "bowing_at_this_x_eV": 0.13, "end_members_gaps_in_this_structure_eV": {"CaSnO3": 4.19, "SrSnO3": 3.53}, "mixing_energy_meV_per_atom": 10.3, "interaction_parameter_eV_per_shared_site": 0.221, "formation_energy_eV_per_atom": -2.478, "density_g_per_cm3": 6.07, "volume_Å3_per_atom": 12.95, "volume_above_vegards_law_percent": 0.2}, "structure": {"cell": {"a": 5.716, "b": 8.02, "c": 5.649}, "sites": [[{"Ca": 0.375, "Sr": 0.625}, "4c", 0.038, 0.25, 0.4909], ["Sn", "4a", 0, 0, 0], ["O", "4c", 0.4768, 0.25, 0.5815], ["O", "8d", 0.211, 0.5431, 0.7097]], "relaxed_in": "r²SCAN", "starting_structure": "one between the relaxed CaSnO3 and SrSnO3, both begun in the structure of CaSnO3, which is a measured one from the Crystallography Open Database"}, "ground_state": {"method": "r²SCAN", "program": "dft", "energy_above_hull_meV_per_atom": 10}, "notes_on_the_results": {"notes": ["The structure is the supercell's average, in CaSnO3's symmetry, and the atoms lie up to 0.13 Å from its sites. A learned potential took the relaxation's first steps, and DFT finished it."]}, "run_times": {"this_property": ["r²SCAN single point, 3 runs (20 atoms): from 10 s (36 k-points, spin-polarised) to 52 s (150 k-points) on 4 vCPUs, summing to 72 s.", "r²SCAN relaxation (20 atoms, 36 k-points, 5 steps): 17 s on 4 vCPUs (Intel Xeon).", "r²SCAN single point with band energies (20 atoms, 36 k-points, bands at 71 k-points): 7 s on 16 vCPUs (AMD EPYC).", "r²SCAN single point with band energies (20 atoms, 36 k-points, bands at 8 k-points): 17 s on 4 vCPUs (Intel Xeon).", "r²SCAN+SOC single point with band energies (20 atoms, 24 k-points, bands at 13 k-points): 12 s on 16 vCPUs (AMD EPYC).", "The learned potential PET-MAD, first guess at the structure, which DFT may not use (20 atoms): 12 s on 4 vCPUs (Intel Xeon).", "r²SCAN single point, 5 runs (20 atoms): from 9 s (48 k-points) to 23 s (36 k-points, spin-polarised) on 4 vCPUs, summing to 82 s.", "r²SCAN relaxation, 2 runs (20 atoms): 14 s (24 k-points, 5 steps) and 21 s (36 k-points, 4 steps) on 4 vCPUs (AMD EPYC).", "r²SCAN relaxation (120 atoms, 2×2×2 k-mesh, 4 steps): 59 s on 16 vCPUs (AMD EPYC).", "r²SCAN single point with band energies, 2 runs: 12 s (20 atoms, 36 k-points, bands at 72 k-points) and 32 s (120 atoms, 1 k-point, bands at 4 k-points) on 16 vCPUs (AMD EPYC).", "r²SCAN single point with band energies, 3 runs (20 atoms): from 5 s (6 k-points, bands at 4 k-points) to 13 s (36 k-points, bands at 18 k-points) on 4 vCPUs (AMD EPYC), summing to 26 s.", "The learned potential PET-MAD, relaxations of the shaken end members, with the choice of their supercell (120 atoms): 46 s on 4 vCPUs (Intel Xeon).", "HSE06 single point with band energies, 4 runs (20 atoms, bands at 4 k-points): from 12 s (24 k-points) to 37 s (6 k-points) on 16 vCPUs (AMD EPYC), summing to 96 s.", "icet and the learned potential PET-MAD, search for a special quasirandom structure, and its relaxation to start DFT from (120 atoms): 36 s on 4 vCPUs (Intel Xeon).", "r²SCAN+SOC single point with band energies, 2 runs (20 atoms, 6 k-points, bands at 4 k-points): 13 to 20 s each on 4 vCPUs (AMD EPYC).", "HSE06 single point with unfolded bands (120 atoms, 1 k-point, bands at 4 k-points): 55 min on 16 vCPUs (AMD EPYC).", "Together these used 16 vCPU-hours.", "Of these, the runs added for a random alloy's supercell (methods run: r²SCAN, a learned potential, HSE06, r²SCAN+SOC) used 16 vCPU-hours.", "A calculation may also rest on runs that weren't added for it.", "Its runs, timed or not, include those on its pure end members."]}}